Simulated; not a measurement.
{"formula": "Tl2U3NpO12", "space_group": "R-3m", "property": "magnetic ground state among collinear orders", "method": {"name": "r²SCAN+U (U = 1 eV on uranium and 1 eV on Np)", "program": "dft", "known_error": "Our tests don't give its error for the magnetic order of a compound of Np or Pu, and it can choose the wrong order, or give one to a crystal that really has none."}, "notes": ["The moments are spins alone, and a site's is that within a sphere whose radius is about 0.4 of its atom's shortest bond.", "The values with spin–orbit coupling rest on a further run, with no atom moved and the spins started along c. All the others leave it out. A small change in an actinide's spin doesn't show that the coupling matters little.", "The moments on neptunium are the spins alone, without the orbital moment, which opposes the spin and is usually as large or larger. The real moments on neptunium, and their order, may be quite different, or they may vanish.", "In our tests on UO₂, CeO₂ and CeF₃, the gap in r²SCAN+U was about 1 to 3 eV too narrow (against the measured gaps in Chen and Kaltsoyannis, J. Phys. Chem. C 126, 11426, 2022; Lukens et al., Chemical Science, 2023; and Itoh et al., Journal of Luminescence, 2009).", "With spin–orbit coupling a gap in r²SCAN+U is usually too narrow, so it needn't be nearer the real one than the gap without."], "caution": "Some of these results are doubtful; see the notes after them.", "structure": {"cell": {"a": 8.045, "c": 19.369}, "sites": [["Tl", "6c", 0, 0, 0.3173], ["U", "9d", 0.5, 0, 0.5], ["Np", "3a", 0, 0, 0], ["O", "18h", 0.1188, 0.8812, 0.1896], ["O", "18h", 0.1317, 0.8683, 0.934]], "relaxed_in": "r²SCAN+U (U = 1 eV on uranium and 1 eV on Np)", "starting_structure": "a calculated one from the Alexandria database"}, "values": {"magnetic_order": "ferromagnetic", "kind_of_order_is_decided_in_this_method": false, "net_moment_μB_per_formula_unit": 3.0, "magnetisation_T": 0.097, "site_moments_μB": {"Np": 2.6}, "with_spin_orbit": {"sizes_of_spin_moments_μB": {"Np": 2.45}, "net_spin_moment_μB_per_formula_unit": 2.85}, "without_it_on_the_same_k_points": {"sizes_of_spin_moments_μB": {"Np": 2.6}, "net_spin_moment_μB_per_formula_unit": 3.0}, "list_of_orders": [{"order": "parallel spins", "energy_meV_per_magnetic_atom": 0}, {"order": "spins opposed in 1/3 of the Np–Np pairs at 7.95 Å", "energy_meV_per_magnetic_atom": 0.4}, {"order": "spins opposed in 2/3 of the Np–Np pairs at 7.95 Å", "energy_meV_per_magnetic_atom": 0.7}, {"order": "spins opposed in all of the Np–Np pairs at 7.95 Å", "energy_meV_per_magnetic_atom": 1.1}]}, "ground_state": {"method": "r²SCAN+U", "program": "dft", "energy_above_hull_meV_per_atom": 65}, "notes_on_the_results": {"notes": ["By their coarse meshes of k-points, the list's energies can be several meV off.", "The magnetic order is undecided, since the lowest states are too close to rank with confidence. One of them has opposed spins and no net moment, and the values are for another. The spins lie 8.0 Å or more apart and hardly couple, so they would be paramagnetic at all but the lowest temperatures.", "This is the lowest state found from five collinear starts. The list's distances and energies, per Np, are from rougher runs with fewer k-points, on the structure relaxed from parallel spins. With the full k-points, and relaxed only where that promised a gain, the best other state lies 0.4 meV per Np higher. The list leaves out the state without moments, which lies at +2379.", "The electrons with a U may settle in several states, and this is the lowest that a search found in this cell."]}}